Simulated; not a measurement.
{"formula": "GaS", "space_group": "P6_3/mmc", "property": "relaxed structure and ground state", "method": {"name": "PBE", "program": "dft", "in_general": "The crystal is relaxed with density functional theory in a plane-wave PAW code, using PBE, a GGA functional, with spin. DFT starts from a learned potential's guess (PET-MAD or PET-OMat) where that lies near the starting structure, and from the starting structure too where the guess goes far. A few collinear magnetic orders are tried wherever a moment survives, and the relaxation keeps the starting symmetry unless such an order lowers it. All this is at 0 K, for perfectly ordered crystals, without zero-point energy, spin–orbit coupling, a Hubbard U or long-range dispersion forces."}, "values": {"volume_Å3_per_atom": 25.36, "density_g_per_cm3": 3.33, "formation_energy_eV_per_atom": -0.66, "band_gap_eV": 2.02, "least_direct_gap_eV": 2.06, "magnetic_order": "none"}, "structure": {"cell": {"a": 3.63, "c": 17.78}, "sites": [["Ga", "4f", "1/3", "2/3", 0.1805], ["S", "4f", "1/3", "2/3", 0.6196]], "relaxed_in": "PBE", "starting_structure": "a measured one from the Crystallography Open Database", "before_relaxation": {"space_group": "P6_3/mmc", "cell": {"a": 3.585, "c": 15.5}, "sites": [["Ga", "4f", "1/3", "2/3", 0.17], ["S", "4f", "1/3", "2/3", 0.6]]}}, "measured": ["Measured at an unlisted temperature: a = 3.585 Å and c = 15.500 Å (Wyckoff, Crystal Structures, volume 1, 1963; COD 9008966). The relaxed volume is 17.6% larger. In the measured cell, the relaxed fractional coordinates put every atom within 0.31 Å of its measured place."], "notes_on_the_results": {"notes": ["Relaxed GaS: space group P6_3/mmc, 8 atoms in the primitive cell, 25.36 Å³ per atom, 3.33 g/cm³", "Neighbours: Ga has 3 S at 2.36 Å and 1 Ga at 2.47 Å [GaS₃, with angles of 101°]. S has 3 Ga at 2.36 Å.", "The strongest bonds, judged by their lengths, form layers, and the shortest contact between those is S–S at 4.74 Å.", "Formation energy: −0.660 eV per atom, from α-Ga (space group Cmce) and orthorhombic S₈ (space group Fddd).", "Magnetism: no moments survive from a start with parallel spins.", "Band gap (PBE): 2.02 eV, indirect, from a point near k = (0.06, 0.06, 0) to Γ. At their nearest, the two edges' k-points lie 0.21 Å⁻¹ apart. The least direct gap is 2.06 eV, at Γ. Here k is in the reciprocal axes of the conventional cell."]}, "run_times": {"this_calculation": ["PBE single point (8 atoms, 98 k-points, spin-polarised): 7 s on 4 vCPUs (Intel Xeon).", "PBE relaxation, 3 runs (8 atoms): from 3 s (98 k-points, 2 steps) to 31 s (98 k-points, 13 steps) on 4 vCPUs, summing to 46 s.", "PBE single point with band energies, 3 runs (8 atoms, 98 k-points): from 3 s (bands at 13 k-points) to 5 s (bands at 53 k-points) on 4 vCPUs (Intel Xeon), summing to 11 s.", "Together these used 4.3 vCPU-minutes."]}}